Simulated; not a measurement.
{"formula": "BiRhS", "space_group": "P2_13", "property": "relaxed structure and formation energy", "method": {"name": "r²SCAN", "program": "dft", "known_error": "On compounds other than oxides and halides in our tests, it missed measured formation enthalpies by 0.06 eV per atom and volumes by 1.6% on average. Its competing phases and elements may have used any of our builds. Put on one zero, their energies agreed within 0.13 meV per atom in nine of ten, but about one magnetic run in fifty ended in another state."}, "notes": ["A learned potential took the relaxation's first steps, and DFT finished it. No distortion of lower symmetry was looked for, except any that an order of spins or orbitals brings, so the crystal may be unstable against one.", "The values with spin–orbit coupling rest on a further run, with no atom moved. All the others leave it out. In our tests on four compounds of Pb, formation energies lay 0.12 eV per atom below measured enthalpies on average without the coupling, and 0.03 below with it.", "The hull is built from a list of measured and predicted phases of these elements, in the same method. Most of those were relaxed by a learned potential and then loosely by DFT, which in a few left the potential's cell as it was.", "In our tests the cohesive energies of 22 transition metals missed by 0.4 eV per atom on average, and a compound carries its elements' errors in proportion.", "Without spin–orbit coupling, which lowers free atoms of Tl, Pb, Bi and Po, the cohesive energy is too high.", "The formation energy is relative to rhombohedral Bi, fcc Rh and orthorhombic S₈.", "Our list of phases has no other structure of this formula, so none was compared.", "Without spin–orbit coupling, the gap in r²SCAN of a compound of Pb, Bi or Po can be far wider than the real one, as it is in PbTe and Bi₂Te₃.", "With spin–orbit coupling a gap in r²SCAN is usually too narrow, so it needn't be nearer the real one than the gap without."], "caution": "Some of these results are doubtful; see the notes after them.", "values": {"formation_energy_eV_per_atom": -0.496, "energy_above_hull_meV_per_atom": 0, "cohesive_energy_eV_per_atom": 4.05, "band_gap_eV": 0.59, "gap_is_direct": false, "least_direct_gap_eV": 0.94, "density_g_per_cm3": 9.67, "volume_Å3_per_atom": 19.7, "magnetic_order": "none", "formation_energy_with_spin_orbit_eV_per_atom": -0.458, "band_gap_with_spin_orbit_eV": 0.45, "least_direct_gap_with_spin_orbit_eV": 0.79, "dimensions_of_bonding": 3, "is_polar": false, "nearest_neighbours_Å": {"Rh–S": 2.47, "Bi–S": 2.64}, "neighbours": {"Bi": "1 S at 2.64 Å and 3 Rh at 2.68 Å [6 more S at 3.42 to 3.52 Å]", "Rh": "3 S at 2.47 Å and 3 Bi at 2.68 Å", "S": "3 Rh at 2.47 Å and 1 Bi at 2.64 Å"}, "shortest_distances_of_other_pairs_Å": {"Bi–Bi": 3.79}, "lowest_mixture_of_other_formulas": [{"formula": "Rh2S3", "space_group": "Pbcn", "share_of_atoms": 0.463, "formation_energy_eV_per_atom": -0.626, "structure_is_from": "the Materials Project"}, {"formula": "RhBi2", "space_group": "P2_1/c", "share_of_atoms": 0.444, "formation_energy_eV_per_atom": -0.22, "structure_is_from": "the Materials Project"}, {"formula": "Bi2S3", "space_group": "Pnma", "share_of_atoms": 0.093, "formation_energy_eV_per_atom": -0.427, "structure_is_from": "the Materials Project"}], "energy_above_that_mixture_meV_per_atom": -69}, "measured": ["Measured: density 9.88 g/cm³ (pyrite-type derivative, 298 K, X-ray density)."], "structure": {"cell": {"a": 6.183}, "sites": [["Bi", "4a", 0.3723, 0.3723, 0.3723], ["Rh", "4a", 0.0205, 0.0205, 0.0205], ["S", "4a", 0.6185, 0.6185, 0.6185]], "relaxed_in": "r²SCAN", "before_relaxation": {"source": "a calculated one from the Materials Project", "space_group": "P2_13", "cell": {"a": 6.222}, "sites": [["Bi", "4a", 0.3726, 0.3726, 0.3726], ["Rh", "4a", 0.022, 0.022, 0.022], ["S", "4a", 0.6189, 0.6189, 0.6189]]}}, "notes_on_the_results": {"notes": ["With a gap as narrow as this crystal's, r²SCAN can put the wrong valley lowest, as it does in Ge.", "Through its 3 S, Rh shares corners with 6 Rh (Rh–S–Rh 117°). That count leaves out Bi.", "The relaxed crystal is itself among the listed phases, one from the Materials Project, and the Materials Project or the COD lists a sample in its space group.", "No moments survive from a start with parallel spins.", "The band gap is indirect, from a point near k = (0.39, 0, 0.33) to a point near k = (0.46, 0.46, 0.46). The least direct gap lies at a point near k = (0.32, 0, 0.22). Here k is in the reciprocal axes of the conventional cell.", "Spin–orbit coupling changes the gap by at most a third, and on average narrows the direct gaps by under a third of the least one, so the bands are taken not to be inverted by it."]}, "run_times": {"relaxation_and_ground_state": ["r²SCAN single point, 4 runs (12 atoms): from 6 s (54 k-points, spin-polarised) to 33 s (256 k-points) on 4 vCPUs, summing to 77 s.", "r²SCAN relaxation (12 atoms, 5×5×5 k-mesh, 5 steps): 13 s on 4 vCPUs (AMD EPYC 9R45).", "r²SCAN single point with band energies, 4 runs (12 atoms, 5×5×5 k-mesh): from 10 s (bands at 7 k-points) to 21 s (bands at 37 k-points) on 4 vCPUs, summing to 56 s.", "r²SCAN+SOC single point with band energies (12 atoms, 54 k-points, bands at 12 k-points): 34 s on 4 vCPUs (AMD EPYC 9R45).", "r²SCAN+SOC single point with band energies (12 atoms, 54 k-points, with a search for the band edges over many further k-points): 87 s on 16 vCPUs (Intel Xeon).", "Together these used 35 vCPU-minutes."]}}